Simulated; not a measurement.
{"formula": "AgAlSeS", "space_group": "Cc", "property": "point defect", "of": {"defect": "N on S's site"}, "method": {"name": "r²SCAN supercell at one k-point, searched from several starting structures in PBEsol, corrected for its size, and set against HSE06's band edges", "program": "VASP 6.6.1, with our DFT code for the band edges and the permittivity, and pydefect 0.10.1 for the correction", "known_error": "Twenty-four acceptors' levels were 0.26 eV from measured ones on average, and mostly too deep, and localised holes were up to 0.8 eV too deep; formation energies were 0.5 eV off for Schottky and Frenkel pairs, nearly all in halides, and a like calculation of neutral oxygen vacancies was 0.8 eV off."}, "notes": ["Charges from +1 to −1 were calculated, in a supercell of 48 atoms whose images lie 10.7 Å apart. There, at one mean-value k-point, away from Γ, VASP relaxed nine defect structures with PBEsol, and then, with r²SCAN, the best at each charge that the defect held. A relaxation stops, often at its first step in the second functional, once it is predicted to gain under 4 meV more in the first or 8 meV in the second, and that gain is counted. One that runs out of steps may have up to 50 meV left. The size correction (after Kumagai and Oba) uses a static permittivity of 7.8 to 8.3 by axis.", "N₂ is taken as no richer than at 1000 K and 1 bar, and all else is at 0 K.", "The remaining notes are on the crystal's structure and ground state.", "r²SCAN puts Cu's and Ag's filled d levels too high, so such a compound's gap is typically 0.6 to 1.1 eV too narrow, and can close."], "caution": "Some of these results are doubtful; see the notes after them.", "values": {"host_band_gap_eV": 2.68, "stable_charges": [0, -1], "further_charges_may_be_stable": true, "transition_levels": [{"charges": "0/-1", "above_valence_band_eV": 0.7, "below_conduction_band_eV": 1.98, "kind": "hole localised at the defect"}], "formation_energy_with_fermi_level_at_valence_band_top_eV": {"0": 2.62, "-1": 3.32}, "formation_energy_with_fermi_level_in_mid_gap_eV": 1.98, "growth_for_these_energies": {"favours_the_defect": "most", "chemical_potentials_from_elements_at_0_K_eV": {"N": -1.03, "S": -0.69}, "in_equilibrium_with": ["N₂ gas at 1000 K and 1 bar", "solid AgAlS₂ from the Materials Project", "solid AgAlSe₂ from the Materials Project", "solid AlN from the Materials Project", "solid Ag₉AlSe₆ from the Materials Project"]}, "unpaired_electrons": {"0": 1, "-1": 0}}, "structure": {"cell": {"a": 8.291, "b": 8.303, "c": 6.677, "beta": 127.36}, "sites": [["Ag", "4a", 0, 0.1414, 0], ["Al", "4a", 0.016, 0.3799, 0.5011], ["Se", "4a", 0.1545, 0.1399, 0.747], ["S", "4a", 0.1173, 0.4013, 0.2543]], "relaxed_in": "r²SCAN", "starting_structure": "a calculated one, made by putting other elements into a structure from the Materials Project or the Crystallography Open Database and relaxing it with the learned potential PET-OMat"}, "ground_state": {"method": "r²SCAN", "program": "our DFT code", "energy_above_hull_meV_per_atom": 4, "magnetic_order": "none"}, "notes_on_the_results": {"notes": ["Aligned by the mean electrostatic potential, HSE06's valence-band top lies 0.47 eV below r²SCAN's, and its conduction-band bottom 0.11 eV above r²SCAN's, whose gap is 2.10 eV with the supercell's settings. Unless it is said below, a deep level stays put while those edges move, so its depth changes by that edge's shift.", "At the level (0/−1) the hole is localised on and around one Ag (one with 1 N, 1 S and 2 Se neighbours). Its energy is taken from the orbital that it empties, in the distorted cell with that orbital filled, since r²SCAN would spread it out, and moves with the valence-band top from r²SCAN to HSE06. In our tests holes that spread this far over their neighbours came out 0.2 to 0.3 eV too deep in a cell of the usual size. It isn't known whether the defect can turn positive, since no starting structure put a second hole into the first one's distortion.", "At a charge of −1, it has 2 Al at 1.80 Å and 2 Ag at 2.27 Å, where S had 2 Al at 2.27 Å and 2 Ag at 2.55 Å, and lies 0.3 Å off the site. At a charge of 0 the defect has the localised hole. 25% of its orbital is on one Ag, with 24% on one N, 20% on another Ag and 7% on one Se nearby. The first Ag's bond to N, of 2.26 Å, shortens by 0.05 Å, its bond to S, of 2.61 Å, lengthens by 0.14 Å, and its 2 bonds to Se, of 2.87 Å, shorten by between 0.07 and 0.12 Å. The Ag moves 0.20 Å relative to those neighbours.", "These energies put the crystal 4 meV per atom above its competing phases of other formulas, which is within the functional's error, so it is taken as level with them, which narrows the chemical potentials' range or fixes them.", "The following capture's numbers are only for information, and aren't settled, since the carrier is loosely trapped, and in GaN such a one's emission came out 0.8 eV too low. At a charge of 0 the defect can capture an electron from the conduction-band bottom, which frees 1.98 eV. The atoms then move, by 3.7 amu^½ Å in mass-weighted distance, and give 0.25 eV to phonons, so the emission peaks at 1.73 eV. Of that relaxation, 0.10 eV is the correction for the cell's size, mostly for the ions' polarisation beyond it. The motion and its forces are only those within the cell. By the forces that set off that motion, the phonons' mean energy is 51 meV, and so the Huang–Rhys factor is 5.0. That makes the band 0.27 eV wide at half its height in the cold, and 0.31 eV at 300 K. The two states' parabolas cross 3.0 eV up, which is the classical barrier to capture without light. Any error in HSE06's gap passes into these energies.", "Only the nearest neighbours are listed, so longer bonds may be left out. HSE06 often makes so wide a gap too narrow, by a few tenths of an eV or, in the widest, by over 2 eV, so levels may lie further from one edge or both than is given, and one just inside the true gap may be missed. The edges' error also passes into the formation energies of charged states, and of those with a shallow or localised carrier."]}, "run_times": {"this_property": ["Our DFT code, r²SCAN single point (8 atoms, 60 k-points): 10 s on 4 vCPUs (AMD EPYC).", "Our DFT code, HSE06 single point with band energies (8 atoms, 60 k-points, bands at 3 k-points): 54 s on 16 vCPUs (AMD EPYC).", "Our DFT code, r²SCAN single point with band energies (8 atoms, 5×5×5 k-mesh, bands at 4 k-points): 14 s on 4 vCPUs (AMD EPYC).", "Our DFT code, r²SCAN DFPT Γ-point phonons, permittivity and Born charges with their ground state (8 atoms, 80 k-points, further k-points of its own for the field's response): 42 s on 16 vCPUs (AMD EPYC).", "pydefect, finite-size charge corrections, 12 runs: 2 to 4 s each on 4 vCPUs (AMD EPYC), summing to 36 s.", "Its runs, timed or not, include those on the perfect crystal, and any on an element, but not those behind its hull of competing phases."]}}